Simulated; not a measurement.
{"formula": "SrCuRuO5", "space_group": "C2/c", "property": "Bader charges", "method": {"name": "r²SCAN+U (U = 3 eV on Cu), with Bader's analysis of the density", "program": "our DFT code", "known_error": "In our tests on over 100 crystals, our DFT code's and VASP's mean charges of an element differed by 0.01 e in the median, and by about 0.3 e at most, in perchlorates, where our DFT code's match a calculation with all the electrons."}, "notes": ["Sites are numbered by element in the order of the structure's list, and are given only where an element's atoms differ by 0.05 e or more.", "A Bader charge is not an oxidation state: in a salt it's usually smaller, and in an alloy it also counts how the atoms share the space.", "Our own script averages the atoms' charges, and gives any maximum of the density on a bond between two like atoms of a non-metal or metalloid to those atoms.", "Electrons between the atoms, as in an electride, count as an atom's unless the density has a maximum there.", "The remaining notes are on the crystal's structure and ground state.", "r²SCAN+U can choose the wrong magnetic order, or give one to a crystal that really has none."], "caution": "The crystal's structure or ground state is in some doubt; see the notes after the results.", "structure": {"cell": {"a": 6.224, "b": 9.388, "c": 7.244, "beta": 108.33}, "sites": [["Sr", "4e", 0, 0.3342, 0.25], ["Cu", "4e", 0, 0.6817, 0.25], ["Ru", "4a", 0, 0, 0], ["O", "4e", 0, 0.0652, 0.25], ["O", "8f", 0.0794, 0.1908, 0.5847], ["O", "8f", 0.1897, 0.4514, 0.9405]], "relaxed_in": "r²SCAN+U (U = 3 eV on Cu)", "starting_structure": "a calculated one from the Alexandria database"}, "values": {"mean_charges_e": {"Sr": 1.66, "Cu": 1.18, "Ru": 2.27, "O": -1.02}, "charges_of_unlike_sites_e": {"O1": -0.97, "O2": -1.04, "O3": -1.03}, "mean_basin_volumes_Å3": {"Sr": 16.1, "Cu": 11.1, "Ru": 9.3, "O": 12.8}}, "ground_state": {"method": "r²SCAN+U", "program": "our DFT code", "energy_above_hull_meV_per_atom": 95, "magnetic_order": "ferrimagnetic"}, "notes_on_the_results": {"notes": ["The remaining notes are on the crystal's structure and ground state.", "The crystal comes out as a metal with its U, which suits insulators: a U favours moments, and an order of charges or orbitals that would open a gap can be missed.", "The ground state leaves out spin–orbit coupling, which is strong on Ru, and can change or remove the moments, and with them the order and any gap."]}, "run_times": {"this_property": ["Our DFT code, r²SCAN+U single point with Bader charges (16 atoms, 480 k-points, spin-polarised): 82 s on 16 vCPUs (AMD EPYC)."]}}